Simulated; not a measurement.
{"formula": "Ba3SrO4", "space_group": "Pm-3m", "property": "electric field gradients and quadrupole couplings", "method": {"name": "r²SCAN", "program": "dft", "known_error": "In our tests on 74 crystals, 83 quadrupole couplings of various elements lay typically 10% from the measured ones, and within 25% four times in five, though small ones can be far off."}, "notes": ["The gradients are for atoms at rest. Vzz is the tensor's principal value of largest size. A coupling is the size of eQVzz/h, for the isotope's tabulated quadrupole moment Q (Stone, IAEA, INDC(NDS)-0833, 2021). A site's number counts its element's sites in the structure's order.", "The remaining notes are on the crystal's structure and ground state.", "The gap in r²SCAN is typically 20 to 30% too narrow, by our tests."], "caution": "The crystal's structure or ground state is in some doubt; see the notes after the results.", "structure": {"cell": {"a": 5.462}, "sites": [["Ba", "3c", 0, 0.5, 0.5], ["Sr", "1a", 0, 0, 0], ["O", "1b", 0.5, 0.5, 0.5], ["O", "3d", 0.5, 0, 0]], "relaxed_in": "r²SCAN", "starting_structure": "a calculated one from the Materials Project"}, "values": {"sites": {"Ba": {"Vzz_1e21_V_per_m2": -0.22, "asymmetry": 0.0, "isotope": "137Ba", "quadrupole_coupling_size_MHz": 1.28, "highest_NQR_line_MHz": 0.641}, "Sr": {"Vzz_1e21_V_per_m2": 0.0}, "O1": {"Vzz_1e21_V_per_m2": 0.0}, "O2": {"Vzz_1e21_V_per_m2": 3.07, "asymmetry": 0.0, "Vzz_axis": "along ⟨100⟩ (towards a neighbouring Sr)", "isotope": "17O", "quadrupole_coupling_size_MHz": 1.9, "highest_NQR_line_MHz": 0.571}}}, "ground_state": {"method": "r²SCAN", "program": "dft", "energy_above_hull_meV_per_atom": 36, "magnetic_order": "none"}, "notes_on_the_results": {"notes": ["By Löwdin's projections, O2's p orbital along the axis of Vzz holds 1.64 electrons, and the two across it 1.68 each on average. These counts move charge from anions to cations, so they compare only between sites with like neighbours, and to about 0.03 electron. In our tests an imbalance of under 0.2 electron followed the gradient poorly.", "The remaining notes are on the crystal's structure and ground state.", "Another structure of this formula, one from Alexandria in space group Cmmm, lies 13 meV per atom below the crystal."]}, "run_times": {"this_property": ["r²SCAN single point with electric field gradients (8 atoms, 256 k-points): 5 s on 4 vCPUs (AMD EPYC).", "r²SCAN single point (8 atoms, 256 k-points): 5 s on 4 vCPUs (AMD EPYC).", "Together these used 40 vCPU-seconds."]}}